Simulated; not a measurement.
{"formula": "Gd2RuSi2", "space_group": "C2/m", "property": "relaxed structure and formation energy", "method": {"name": "r²SCAN", "program": "dft", "known_error": "On alloys and other crystals with few anions or none in our tests, it missed measured formation enthalpies by 0.05 eV per atom and volumes by 1.5% on average. Its competing phases and elements may have used any of our builds. Put on one zero, their energies agreed within 0.13 meV per atom in nine of ten, but about one magnetic run in fifty ended in another state."}, "notes": ["A learned potential took the relaxation's first steps, and DFT finished it. No distortion of lower symmetry was looked for, except any that an order of spins or orbitals brings, so the crystal may be unstable against one.", "The hull is built from a list of measured and predicted phases of these elements, in the same method. Most of those were relaxed by a learned potential and then loosely by DFT, which in a few left the potential's cell as it was.", "In our tests the cohesive energies of 22 transition metals missed by 0.4 eV per atom on average, and a compound carries its elements' errors in proportion.", "The states at the Fermi level are averaged over about 0.1 eV.", "A label such as Gd1 counts that element's sites, in the structure's order.", "The formation energy is relative to ferromagnetic hcp Gd, hcp Ru and diamond Si.", "Our list of phases has no other structure of this formula, so none was compared.", "r²SCAN can choose the wrong magnetic order in a metal."], "caution": "Some of these results are doubtful; see the notes after them.", "structure": {"cell": {"a": 10.799, "b": 4.207, "c": 10.233, "beta": 119.71}, "sites": [["Gd", "4i", 0.0078, 0, 0.1791], ["Gd", "4i", 0.188, 0, 0.6011], ["Ru", "4i", 0.2737, 0, 0.1219], ["Si", "4i", 0.3444, 0, 0.9332], ["Si", "4i", 0.5033, 0, 0.6266]], "relaxed_in": "r²SCAN", "before_relaxation": {"source": "a calculated one from the Open Quantum Materials Database", "space_group": "C2/m", "cell": {"a": 10.786, "b": 4.241, "c": 10.186, "beta": 119.39}, "sites": [["Gd", "4i", 0.0064, 0, 0.1778], ["Gd", "4i", 0.1865, 0, 0.6093], ["Ru", "4i", 0.2721, 0, 0.1243], ["Si", "4i", 0.3509, 0, 0.9372], ["Si", "4i", 0.4984, 0, 0.6238]]}}, "values": {"formation_energy_eV_per_atom": -0.864, "energy_above_hull_meV_per_atom": 0, "cohesive_energy_eV_per_atom": 5.6, "band_gap_eV": 0.0, "states_at_fermi_level_per_eV_per_atom": 0.47, "unenhanced_sommerfeld_coefficient_mJ_per_K2_per_mol_of_atoms": 1.11, "density_g_per_cm3": 7.76, "volume_Å3_per_atom": 20.19, "magnetic_order": "antiferromagnetic", "kind_of_order_is_decided_in_this_method": false, "net_moment_μB_per_formula_unit": 0.0, "dimensions_of_bonding": 3, "is_polar": false, "nearest_neighbours_Å": {"Ru–Si": 2.38, "Gd–Si": 2.94}, "neighbours": {"Gd1": "7 Si at 2.94 to 3.39 Å, 4 Ru (1 at 3.07, 2 at 3.11 and 1 at 3.20 Å) and 5 Gd at 3.58 to 3.77 Å", "Gd2": "6 Si at 2.95 to 3.28 Å, 2 Ru at 3.39 Å and 7 Gd at 3.53 to 3.77 Å", "Ru": "4 Si (2 at 2.38, 1 at 2.40 and 1 at 2.51 Å), 6 Gd at 3.07 to 3.39 Å and 2 Ru at 3.11 Å", "Si1": "3 Ru (2 at 2.38 and 1 at 2.40 Å), 1 Si at 2.93 Å and 5 Gd (1 at 2.95, 2 at 3.08 and 2 at 3.18 Å) [1 more Gd at 3.39 Å]", "Si2": "1 Ru at 2.51 Å, 1 Si at 2.56 Å (Ru–Si–Si 125°) and 7 Gd at 2.94 to 3.28 Å"}, "lowest_mixture_of_other_formulas": [{"formula": "Gd3RuSi3", "space_group": "C2/m", "share_of_atoms": 0.7, "formation_energy_eV_per_atom": -0.865, "structure_is_by_analogy": true}, {"formula": "GdRuSi", "space_group": "P4/nmm", "share_of_atoms": 0.3, "formation_energy_eV_per_atom": -0.852, "structure_is_from": "the Materials Project"}], "energy_above_that_mixture_meV_per_atom": -3}, "notes_on_the_results": {"notes": ["The relaxed crystal is itself among the listed phases, one from OQMD.", "The magnetic order is undecided, since the lowest states are too close to rank with confidence."]}, "run_times": {"relaxation_and_ground_state": ["The learned potential PET-OMat, first guess at the structure, which DFT may not use (10 atoms): 8 s on 4 vCPUs (AMD EPYC).", "r²SCAN single point (10 atoms, 72 k-points, spin-polarised): 17 s on 4 vCPUs (Intel Xeon).", "r²SCAN single point, 31 runs (spin-polarised): from 8 s (10 atoms, 160 k-points, light settings) to 90 s (10 atoms, 480 k-points) on 16 vCPUs, summing to 17 min.", "r²SCAN relaxation, 3 runs (spin-polarised): from 25 s to 94 s (both of those: 10 atoms, 225 k-points, 7 steps) on 16 vCPUs (Intel Xeon), summing to 3.4 min.", "r²SCAN single point with band energies (20 atoms, 288 k-points, bands at 177 k-points, spin-polarised): 2.4 min on 16 vCPUs (Intel Xeon).", "Together these used 6.0 vCPU-hours."]}}